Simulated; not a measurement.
{"formula": "Cu2GaSeS2", "space_group": "Cc", "property": "band gap", "method": {"name": "HSE06, without phonons or spin–orbit coupling", "program": "dft", "known_error": "In our tests HSE06 closed several narrow gaps, of up to 0.3 eV, and an optical one of 0.75 eV. A zero can also be false where the real crystal has a lower symmetry."}, "notes": ["The calculation keeps the crystal's symmetry, so it could miss a gap that needs orbitals or charges to order, or atoms to pair."], "values": {"band_gap_eV": 0.0}, "structure": {"cell": {"a": 6.57, "b": 11.402, "c": 6.488, "beta": 108.93}, "sites": [["Cu", "4a", 0, 0.0922, 0], ["Cu", "4a", 0.0041, 0.2573, 0.4819], ["Ga", "4a", 0.4955, 0.0851, 0.4945], ["Se", "4a", 0.3804, 0.4152, 0.1148], ["S", "4a", 0.3701, 0.0838, 0.1151], ["S", "4a", 0.3689, 0.2482, 0.6147]], "relaxed_in": "r²SCAN", "starting_structure": "a calculated one from the Open Quantum Materials Database"}, "ground_state": {"method": "r²SCAN", "program": "dft", "energy_above_hull_meV_per_atom": 6, "band_gap_eV": 0.0, "magnetic_order": "none"}, "notes_on_the_results": {"notes": ["The remaining notes are on the crystal's structure and ground state.", "Another structure of this formula, one from OQMD in space group Cc too but with its atoms arranged differently, lies 5 meV per atom below the crystal."]}, "run_times": {"this_property": ["HSE06 single point with band energies (12 atoms, 80 k-points, bands at 7 k-points): 4.2 min on 16 vCPUs (AMD EPYC).", "HSE06 single point (12 atoms, 80 k-points): 2.1 min on 16 vCPUs (AMD EPYC).", "Together these used 1.7 vCPU-hours."]}}